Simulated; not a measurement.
{"formula": "GaBF4", "space_group": "Pnma", "property": "elastic stiffness", "method": {"name": "r²SCAN, from the stresses under strains of about 1% with the atoms relaxed, at 0 K", "program": "dft", "known_error": "In our tests of r²SCAN on semiconductors and insulators without moments, the bulk modulus was typically 6% from the measured one (167 crystals), and the shear modulus 4%, mostly too high (57)."}, "notes": ["The constants are the independent ones, in Voigt's notation, with x along a and y in the plane of a and b.", "The first three moduli are a polycrystal's, as Hill's means of Reuss's and Voigt's bounds, and they give the sound speeds and the Debye temperature. The hydrostatic bulk modulus is a single crystal's, in the limit of zero pressure. The minimum conductivity is Cahill's estimate of what vibrations alone would carry in the same solid fully disordered, at high temperature, and isn't the crystal's.", "An elastically stable crystal can still have unstable vibrations.", "The remaining notes are on the crystal's structure and ground state.", "The gap of a halide in r²SCAN is typically 25 to 35% too narrow, by our tests."], "structure": {"cell": {"a": 8.698, "b": 5.434, "c": 7.098}, "sites": [["Ga", "4c", 0.1929, 0.25, 0.1842], ["B", "4c", 0.076, 0.25, 0.6778], ["F", "4c", 0.1923, 0.25, 0.5396], ["F", "4c", 0.4312, 0.25, 0.9039], ["F", "8d", 0.0943, 0.0388, 0.791]], "relaxed_in": "r²SCAN", "starting_structure": "a calculated one from the Alexandria database"}, "values": {"bulk_modulus_GPa": 12.6, "shear_modulus_GPa": 6.6, "young_modulus_GPa": 16.9, "poisson_ratio": 0.28, "elastically_stable": true, "elastic_constants_GPa": {"C11": 20.8, "C12": 16.4, "C13": 3.5, "C22": 26.9, "C23": 5.6, "C33": 20.5, "C44": 5.7, "C55": 6.6, "C66": 9.0}, "density_g_per_cm3": 3.1, "hydrostatic_bulk_modulus_GPa": 12.0, "bulk_modulus_bounds_GPa": [12.0, 13.2], "shear_modulus_bounds_GPa": [6.1, 7.1], "universal_anisotropy_index": 0.92, "bulk_over_shear_modulus": 1.91, "young_moduli_along_x_y_z_GPa": [10.8, 13.6, 19.3], "linear_compressibilities_along_x_y_z_per_TPa": [35.8, 6.85, 40.8], "longitudinal_sound_speed_km_per_s": 2.63, "transverse_sound_speed_km_per_s": 1.46, "mean_sound_speed_km_per_s": 1.63, "debye_temperature_K": 201, "minimum_lattice_thermal_conductivity_W_per_m_K": 0.53}, "ground_state": {"method": "r²SCAN", "program": "dft", "energy_above_hull_meV_per_atom": 11, "magnetic_order": "none"}, "run_times": {"this_property": ["r²SCAN relaxation in a fixed cell for the elastic constants, 7 runs (24 atoms, 60 k-points): from 6 s (1 step) to 22 s (6 steps) on 16 vCPUs (AMD EPYC), summing to 2.1 min."]}}